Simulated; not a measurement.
{"formula": "LaY2Ga", "space_group": "P4/mmm", "property": "a calculation that gave no result", "of": {"calculation": "the spins' linear response", "settings": {"transition": "Néel", "functional": "r2SCAN"}}, "method": {"name": "the spins' linear response, for the crystal as relaxed in r²SCAN", "program": "dft"}, "notes": ["The remaining notes are on the crystal's structure and ground state.", "r²SCAN can give a metal moments that are too large, or that the real one lacks, and can choose the wrong order."], "structure": {"cell": {"a": 3.682, "c": 8.541}, "sites": [["La", "1a", 0, 0, 0], ["Y", "2h", 0.5, 0.5, 0.2999], ["Ga", "1b", 0, 0, 0.5]], "relaxed_in": "r²SCAN", "starting_structure": "a calculated one from the Alexandria database"}, "ground_state": {"method": "r²SCAN", "program": "dft", "energy_above_hull_meV_per_atom": 73, "magnetic_order": "antiferromagnetic"}, "notes_on_the_results": {"notes": ["The calculation in r²SCAN gave no ordering temperature. The response couldn't be completed, as happens where a moment dies on the finer mesh or the state is unstable, so there are no values."]}, "run_times": {"this_calculation": ["r²SCAN single point (8 atoms, 64 k-points, spin-polarised, light settings): 13 s on 4 vCPUs (Intel Xeon).", "r²SCAN single point with exchange couplings, stopped by an error (8 atoms, 400 k-points, spin-polarised): 1.9 min on 16 vCPUs (Intel Xeon).", "Together these used 31 vCPU-minutes."]}}